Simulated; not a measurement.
{"formula": "HfSn2", "space_group": "P6_222", "property": "orbital make-up of the electronic states", "method": {"name": "r²SCAN, with Löwdin's projections of the states", "program": "our DFT code", "known_error": "In our tests on 61 crystals, our DFT code and VASP agreed within 0.05 eV on a centre and 1 point on a share nine times in ten, but another choice of orbitals often changes a share by 10 to 60% of itself, and typically moves a centre by 0.1 eV, or by 0.3 for an early metal's d and 0.7 for a metal's p."}, "notes": ["Our DFT code projects the states on free atoms' orbitals, made orthogonal by Löwdin's method, and our own script averages over energy, so counts and shares are approximate.", "A shell's centre is the mean energy of the middle 80% of its filled states, over all its element's atoms, and its marks are the means around their 10% and 90% points. Its count includes its share of the bonds, so a formally empty shell has one too.", "Energies are from the Fermi level, and states are counted down to −17 eV. A shell may have gaps between its marks, so its centre is a mean and needn't be a level. Weight in a distant band can pull a mark far out, and the centre too.", "Densities of states are of both spins, and are converged to about 5%, except beside narrow peaks and in dips. Those at the Fermi level are averaged over about 0.1 eV, so beside a steep edge they take in its tail.", "The rest of the states lies in shells that aren't named, such as most elements' outer s, or in no orbital, as between the atoms. Most metals' empty p shells aren't projected on, so their neighbours' counts and shares take in part of that weight.", "These states are calculated without spin–orbit coupling, which would split Hf 5d and Sn 5p."], "structure": {"cell": {"a": 5.505, "c": 7.637}, "sites": [["Hf", "3c", 0.5, 0, 0], ["Sn", "6i", 0.1673, 0.3346, 0]], "relaxed_in": "r²SCAN", "starting_structure": "a calculated one from the Materials Project"}, "values": {"filled_shells": {"Hf 5d": {"electrons_per_atom": 3.2, "centre_eV": -1.97, "lower_mark_eV": -6.5, "upper_mark_eV": -0.4}, "Sn 5s": {"electrons_per_atom": 1.4, "centre_eV": -7.3, "lower_mark_eV": -10.3, "upper_mark_eV": -2.6}, "Sn 5p": {"electrons_per_atom": 2.7, "centre_eV": -3.24, "lower_mark_eV": -8.1, "upper_mark_eV": -0.9}}, "states_at_the_fermi_level_per_eV_per_atom": 0.38, "mean_states_per_eV_per_atom_in_ranges_from_the_fermi_level": {"−1.5 to 0 eV": 0.73, "−0.3 to 0 eV": 0.4, "0 to 0.3 eV": 0.37, "0 to 1.5 eV": 0.35}, "shares_at_the_fermi_level_percent": {"Hf 5d": 62, "Sn 5p": 30, "Sn 5s": 5, "the rest": 3}, "states_at_the_fermi_level_per_eV_per_atom_of_its_element": {"Hf 5d": 0.71, "Sn 5s": 0.027, "Sn 5p": 0.17}}, "ground_state": {"method": "r²SCAN", "program": "our DFT code", "energy_above_hull_meV_per_atom": 0, "magnetic_order": "none"}, "notes_on_the_results": {"notes": ["Within 1.5 eV of the Fermi level the density of states, per eV and atom and averaged over about 0.1 eV, is highest (1.11) at −1.05 eV. It stays above half of that from −1.88 to −0.48 eV. Within 1.5 eV of the Fermi level it is lowest (0.25) at +0.55 eV."]}, "run_times": {"this_property": ["Our DFT code, r²SCAN single point with density of states (9 atoms, 320 k-points, 1,764-point k-mesh for the density of states): 28 s on 16 vCPUs (AMD EPYC)."]}}